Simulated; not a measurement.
{"formula": "MnFe14Ge", "space_group": "Cmmm", "property": "magnetocrystalline anisotropy and orbital moments", "method": {"name": "r²SCAN with spin–orbit coupling, in the projected form, by second variation, summed by tetrahedra, without the spins' canting", "program": "dft", "known_error": "On 20 ferromagnetic metals in our tests, given their measured structures and orders, it had the measured easy direction for 16 and the anisotropy constant within a factor of two for 10, but another order can reverse its sign. r²SCAN has no unique form for spins that can tilt. On 60 random magnets with small cells, in the DFT code but with smearing, older PAW data and coarser k-meshes, the spin–orbit part in its multicollinear form, which we trust less, differed from the projected form's by a median of 21%, and had the other sign for 6."}, "notes": ["The anisotropy field is 2K/M, the magnetic hardness is √(K/μ₀M²), and the bound on the energy product is for a coercivity as large as that field.", "The anisotropy is for 0 K, and includes the dipolar energy. We haven't tested the orbital moments against measurements.", "An element's sites are numbered as they come in the structure.", "The remaining notes are on the crystal's structure and ground state.", "r²SCAN puts the magnetic metals Cr, Fe and Co too low in energy beside many of their compounds, so one that has been made can seem unstable, most of all where that element is among its competing phases.", "r²SCAN can give a metal moments that are too large, or that the real one lacks, and can choose the wrong order."], "structure": {"cell": {"a": 5.773, "b": 8.135, "c": 8.116}, "sites": [["Mn", "2a", 0, 0, 0], ["Fe", "2c", 0.5, 0, 0.5], ["Fe", "2d", 0, 0, 0.5], ["Fe", "4e", 0.25, 0.25, 0], ["Fe", "4f", 0.25, 0.25, 0.5], ["Fe", "8n", 0, 0.2489, 0.2478], ["Fe", "8o", 0.2494, 0, 0.2573], ["Ge", "2b", 0.5, 0, 0]], "relaxed_in": "r²SCAN", "starting_structure": "a calculated one from the Alexandria database"}, "values": {"anisotropy_constant_MJ_per_m3": 0.11, "anisotropy_energy_meV_per_magnetic_atom": 0.0089, "easy_axis": "b", "hard_axis": "a", "direction_is_clear_of_the_k_point_error": true, "anisotropy_field_T": 0.12, "magnetic_hardness_parameter": 0.16, "bound_on_the_energy_product_kJ_per_m3": 213, "spin_magnetisation_T": 2.41, "orbital_moments_μB": {"spins along b": {"Mn": 0.002, "Fe1": 0.046, "Fe2": 0.048, "Fe3": 0.05, "Fe4": 0.045, "Fe5": 0.046, "Fe6": 0.048}, "spins along c": {"Mn": 0.005, "Fe1": 0.044, "Fe2": 0.045, "Fe3": 0.045, "Fe4": 0.047, "Fe5": 0.046, "Fe6": 0.049}}}, "ground_state": {"method": "r²SCAN", "program": "dft", "energy_above_hull_meV_per_atom": 37, "magnetic_order": "ferromagnetic"}, "notes_on_the_results": {"notes": ["Spin–orbit coupling is added to the collinear state by second variation. In r²SCAN the spin moments within atomic spheres are Mn 3.09, Fe1 2.76, Fe2 2.72, Fe3 2.51, Fe4 2.87, Fe5 2.78, Fe6 2.75, Ge −0.12 μB. The magnetic atoms are taken to be those of Mn, Fe1, Fe2, Fe3, Fe4, Fe5 and Fe6.", "The easiest direction is b. Spins along c cost 0.0089 meV per magnetic atom more, and along a, the hardest, 0.0275. The barrier between the first two is K = 0.112 MJ/m³, to within about 0.024 from the k-points and how they are summed.", "In meV per magnetic atom, the energy along c less that along b is made of +0.0042 from spin–orbit coupling in second variation with smearing, +0.0038 from removing the smearing and +0.0008 from the dipolar fields between the atoms (without a sample's shape). Half the change in each element's spin–orbit energy is Mn −0.0030, Fe +0.0074, Ge −0.0005. That splits what two elements cause together equally between them, and would add up to the first part if second order were exact. The shares leave out what removing the smearing adds, so they are at best a rough guide to which element causes the anisotropy.", "Orbital moments are means over a site's atoms, projected on orthogonalised (Löwdin) atomic orbitals, in second variation, and positive where parallel to the atom's spin.", "The dipolar part is summed over the spin density of the run without spin–orbit coupling. It leaves out each atom's field on itself, taking an atom to be all the points that lie nearest to it. With touching spheres as the atoms, it would be +0.0007 meV per magnetic atom, in place of +0.0008.", "In its projected form, r²SCAN sees the spin density only along the direction that is being tested, so a tilt of the spins away from that direction has no exchange field. Symmetry lets the spins cant when they lie along some of these directions. The projected form leaves out the energy of that canting, which can exceed the whole anisotropy, and reverse its sign.", "The finest k-mesh has 2,048 points. The directions' energies are summed on it by tetrahedra, which have no smearing but converge more slowly with the k-mesh. The density, the spin and orbital moments and the elements' shares have a Gaussian smearing of 0.1 eV. The PAW data and the cutoff, of 561 eV, are the defaults of the DFT code."]}, "run_times": {"this_property": ["r²SCAN single point (16 atoms, 256 k-points, spin-polarised): 58 s on 8 vCPUs (Intel Xeon).", "NumPy and SciPy, dipolar sum over the spin density: 9 s on 8 vCPUs (Intel Xeon).", "r²SCAN single point with force-theorem magnetic anisotropy, continued from the converged state (16 atoms, 256 k-points, 2,048-point k-mesh for the non-self-consistent bands, spin-polarised): 14 min on 8 vCPUs (Intel Xeon).", "Together these used 2.0 vCPU-hours."]}}